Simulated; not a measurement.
{"formula": "K2B2S7", "space_group": "C2/c", "property": "large polarons", "method": {"name": "r²SCAN, by Fröhlich's model and Feynman's solution of it, from the band masses, the Born charges and the vibrations at Γ", "program": "dft", "known_error": "In our tests on six simple semiconductors and halides, the electrons' coupling lay within 20% of the value that follows from measurements in five (listed by Devreese, arXiv:cond-mat/0004497) and was half of it in CuCl (whose measured phonon we took from memory), and holes, edges of d or f bands and compounds of Pb, Bi or Po weren't tested."}, "notes": ["Masses are in electron masses, at the polar phonons' energy from each band edge, and α is the Fröhlich coupling. The model leaves out short-range forces, which can trap a carrier whatever its α.", "Here k is in the reciprocal vectors of the cell that is given.", "The remaining notes are on the crystal's structure and ground state.", "The gap in r²SCAN is typically 20 to 30% too narrow, by our tests."], "values": {"electron_frohlich_coupling": 3.29, "electron_polaron_binding_meV": 65, "electron_polaron_mass_m_e": 2.4, "hole_frohlich_coupling": 4.02, "hole_polaron_binding_meV": 83, "hole_polaron_mass_m_e": 7.0, "mean_longitudinal_polar_phonon_meV": 19}, "structure": {"cell": {"a": 14.943, "b": 6.846, "c": 11.811, "beta": 123.06}, "sites": [["K", "8f", 0.1012, 0.2307, 0.0228], ["B", "8f", 0.1164, 0.2756, 0.3512], ["S", "4e", 0, 0.4552, 0.25], ["S", "8f", 0.0773, 0.02, 0.2704], ["S", "8f", 0.1368, 0.2943, 0.5253], ["S", "8f", 0.2305, 0.3769, 0.3408]], "relaxed_in": "r²SCAN", "starting_structure": "a measured one from the Crystallography Open Database"}, "ground_state": {"method": "r²SCAN", "program": "dft", "energy_above_hull_meV_per_atom": 0, "magnetic_order": "none"}, "notes_on_the_results": {"notes": ["ε∞ is 3.88 and ε₀ is 6.04, and 1/ε∞ − 1/ε₀, as a mean over directions, is 0.0951. The longitudinal polar modes that screen most lie between 11 and 80 meV. One mean stands for them only roughly.", "Electrons, at a point near k = (1, 0.31, 0): the conductivity mass is 0.90, and α uses ⟨√m⟩² = 1.3. Summed over the polar modes, α is 3.29, and with a mean phonon of 19 meV the length √(ħ/2mω) is 12.2 Å. The polaron is bound by 65.4 meV, and its mass is 2.4. With the band's anisotropy, the coupling adds to the polaron's mass, to first order, as α = 4.46 would in a round band. By direction and band, the masses run from about 0.36 to 6.0 or more, so one mass stands for them only roughly.", "Holes, at Γ: the conductivity mass is 2.3, and α uses ⟨√m⟩² = 2.5. Summed over the polar modes, α is 4.02, and with a mean phonon of 19 meV the length √(ħ/2mω) is 8.8 Å. The polaron is bound by 83.0 meV, and its mass is 7.0. With the band's anisotropy, the coupling adds to the polaron's mass, to first order, as α = 4.66 would in a round band. By direction and band, the masses run from about 1.6 to 5.7 or more, so one mass stands for them only roughly.", "Each band within 0.12 eV of an edge is calculated out to 0.4 Å⁻¹ from it, and interpolated smoothly between the calculated directions. The conductivity mass is from the carriers' mean squared speed in those bands, by Boltzmann's weights. Their kT is set to two fifths of the phonons' energy, so that a parabolic band's current would be carried at that energy.", "For the coupling and the range of masses, a band is taken as a parabola in each direction, which understates α and the polaron's mass where it flattens further out. Where it doesn't reach the phonons' energy, the parabola is fitted where it comes nearest to that, and is rough. In the coupling, a split-off band counts by its Boltzmann factor at 300 K, or is left out if it's over 0.04 eV away and flat in some direction. A polaron's mass is the conductivity mass times the factor that Feynman's whole solution gives for the ellipsoid that best fits its band."]}, "run_times": {"this_property": ["r²SCAN DFPT Γ-point phonons, permittivity and Born charges with their ground state (22 atoms, 24 k-points, further k-points of its own for the field's response): 52 s on 16 vCPUs (AMD EPYC).", "r²SCAN single point with band energies, 3 runs (22 atoms, 24 k-points): from 8 s (bands at 15 k-points) to 30 s (bands at 105 k-points) on 16 vCPUs, summing to 61 s.", "r²SCAN single point with band energies (22 atoms, 24 k-points, bands at 1 k-point): 11 s on 4 vCPUs (AMD EPYC).", "Together these used 31 vCPU-minutes."]}}